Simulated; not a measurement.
{"formula": "InTa2F11", "space_group": "Ibam", "property": "infrared spectrum", "method": {"name": "r²SCAN, from the harmonic vibrations at Γ and the Born charges", "program": "dft", "known_error": "In our tests of r²SCAN on 200 measured infrared and Raman lines of 41 crystals, half of the frequencies were within 1.6% and nine in ten within 7%, soft ones worst, but no intensity was compared with a measurement."}, "notes": ["By symmetry, the optical modes are 10Ag + 11B1g + 9B2g + 9B3g, seen in Raman spectra alone; 9B1u + 12B2u + 12B3u, seen in infrared spectra alone; and 9Au, seen in neither.", "Only a few kinds of bond are examined in naming a mode's motion, so it may also stretch others.", "The lines are at their harmonic, transverse frequencies, and a negative one is imaginary. Stability away from Γ wasn't calculated. Intensities are areas, averaged over directions and for a mole of the formula as it's written. A relative one has the largest as 100, and is null where symmetry forbids the line. Brackets give the direction of the field that is absorbed. Only the main shares of the kinetic energy are given.", "The values leave out spin–orbit coupling.", "The remaining notes are on the crystal's structure and ground state.", "The gap of a halide in r²SCAN is typically 25 to 35% too narrow, by our tests.", "With spin–orbit coupling a gap in r²SCAN is usually too narrow, so it needn't be nearer the real one than the gap without."], "caution": "Some of these results are doubtful; see the notes after them.", "values": {"infrared_active_lines": 33, "strongest_line_cm-1": null, "as_calculated_for_the_unstable_structure": {"strongest_line_cm-1": 598, "its_intensity_km_per_mol": 1013, "total_intensity_km_per_mol": 4806, "highest_polar_longitudinal_frequency_cm-1": 700, "lines": [{"frequency_cm-1": -37, "symmetry": "B1u (∥ c)", "relative_intensity": 0, "raman_active": false, "kinetic_energy": "F 100%"}, {"frequency_cm-1": -15, "symmetry": "B2g", "relative_intensity": null, "raman_active": true, "kinetic_energy": "F 48%, Ta 48%"}, {"frequency_cm-1": -10, "symmetry": "B3g", "relative_intensity": null, "raman_active": true, "kinetic_energy": "F 98%"}, {"frequency_cm-1": 30, "symmetry": "B2g", "relative_intensity": null, "raman_active": true, "kinetic_energy": "F 91%"}, {"frequency_cm-1": 33, "symmetry": "Au", "relative_intensity": null, "raman_active": false, "kinetic_energy": "F 67%, Ta 33%"}, {"frequency_cm-1": 34, "symmetry": "B1u (∥ c)", "relative_intensity": 0, "raman_active": false, "kinetic_energy": "F 92%"}, {"frequency_cm-1": 37, "symmetry": "B1g", "relative_intensity": null, "raman_active": true, "kinetic_energy": "In 97%"}, {"frequency_cm-1": 41, "symmetry": "Ag", "relative_intensity": null, "raman_active": true, "kinetic_energy": "Ta 53%, F 47%"}, {"frequency_cm-1": 42, "symmetry": "B3g", "relative_intensity": null, "raman_active": true, "kinetic_energy": "In 95%"}, {"frequency_cm-1": 44, "symmetry": "B3u (∥ a)", "relative_intensity": 0, "raman_active": false, "kinetic_energy": "In 73%, F 16%"}, {"frequency_cm-1": 47, "symmetry": "B1u (∥ c)", "relative_intensity": 10, "raman_active": false, "kinetic_energy": "In 76%, F 17%"}, {"frequency_cm-1": 48, "symmetry": "B3u (∥ a)", "relative_intensity": 3, "raman_active": false, "kinetic_energy": "F 88%"}, {"frequency_cm-1": 49, "symmetry": "Au", "relative_intensity": null, "raman_active": false, "kinetic_energy": "F 99%"}, {"frequency_cm-1": 52, "symmetry": "B3g", "relative_intensity": null, "raman_active": true, "kinetic_energy": "F 93%"}, {"frequency_cm-1": 56, "symmetry": "Au", "relative_intensity": null, "raman_active": false, "kinetic_energy": "F 97%"}, {"frequency_cm-1": 57, "symmetry": "B2g", "relative_intensity": null, "raman_active": true, "kinetic_energy": "In 92%"}, {"frequency_cm-1": 58, "symmetry": "B2u (∥ b)", "relative_intensity": 3, "raman_active": false, "kinetic_energy": "In 79%"}, {"frequency_cm-1": 72, "symmetry": "B3u (∥ a)", "relative_intensity": 4, "raman_active": false, "kinetic_energy": "Ta 54%, F 45%"}, {"frequency_cm-1": 78, "symmetry": "B2u (∥ b)", "relative_intensity": 13, "raman_active": false, "kinetic_energy": "F 96%"}, {"frequency_cm-1": 87, "symmetry": "B1g", "relative_intensity": null, "raman_active": true, "kinetic_energy": "F 50%, Ta 49%"}, {"frequency_cm-1": 93, "symmetry": "B3g", "relative_intensity": null, "raman_active": true, "kinetic_energy": "Ta 56%, F 43%"}, {"frequency_cm-1": 105, "symmetry": "Ag", "relative_intensity": null, "raman_active": true, "kinetic_energy": "F 64%, Ta 36%"}, {"frequency_cm-1": 111, "symmetry": "Au", "relative_intensity": null, "raman_active": false, "kinetic_energy": "F 75%, Ta 25%"}, {"frequency_cm-1": 120, "symmetry": "B2u (∥ b)", "relative_intensity": 7, "raman_active": false, "kinetic_energy": "Ta 68%, F 32%"}, {"frequency_cm-1": 142, "symmetry": "B1g", "relative_intensity": null, "raman_active": true, "kinetic_energy": "Ta 53%, F 47%"}, {"frequency_cm-1": 148, "symmetry": "B2u (∥ b)", "relative_intensity": 14, "raman_active": false, "kinetic_energy": "F 89%"}, {"frequency_cm-1": 168, "symmetry": "Ag", "relative_intensity": null, "raman_active": true, "kinetic_energy": "F 77%, Ta 23%"}, {"frequency_cm-1": 181, "symmetry": "B3u (∥ a)", "relative_intensity": 13, "raman_active": false, "kinetic_energy": "F 82%, Ta 17%"}, {"frequency_cm-1": 192, "symmetry": "B2g", "relative_intensity": null, "raman_active": true, "kinetic_energy": "F 100%"}, {"frequency_cm-1": 197, "symmetry": "B3g", "relative_intensity": null, "raman_active": true, "kinetic_energy": "F 93%"}, {"frequency_cm-1": 197, "symmetry": "Ag", "relative_intensity": null, "raman_active": true, "kinetic_energy": "F 60%, Ta 40%"}, {"frequency_cm-1": 200, "symmetry": "B3u (∥ a)", "relative_intensity": 24, "raman_active": false, "kinetic_energy": "F 73%, Ta 27%"}, {"frequency_cm-1": 201, "symmetry": "B1u (∥ c)", "relative_intensity": 2, "raman_active": false, "kinetic_energy": "F 97%"}, {"frequency_cm-1": 202, "symmetry": "B1g", "relative_intensity": null, "raman_active": true, "kinetic_energy": "F 65%, Ta 34%"}, {"frequency_cm-1": 206, "symmetry": "B2g", "relative_intensity": null, "raman_active": true, "kinetic_energy": "F 84%, Ta 16%"}, {"frequency_cm-1": 221, "symmetry": "B2u (∥ b)", "relative_intensity": 4, "raman_active": false, "kinetic_energy": "F 89%"}, {"frequency_cm-1": 222, "symmetry": "B1g", "relative_intensity": null, "raman_active": true, "kinetic_energy": "F 89%"}, {"frequency_cm-1": 230, "symmetry": "Ag", "relative_intensity": null, "raman_active": true, "kinetic_energy": "F 75%, Ta 25%"}, {"frequency_cm-1": 246, "symmetry": "Au", "relative_intensity": null, "raman_active": false, "kinetic_energy": "F 84%, Ta 16%"}, {"frequency_cm-1": 246, "symmetry": "B1u (∥ c)", "relative_intensity": 0, "raman_active": false, "kinetic_energy": "F 99%"}, {"frequency_cm-1": 248, "symmetry": "B3g", "relative_intensity": null, "raman_active": true, "kinetic_energy": "F 86%"}, {"frequency_cm-1": 248, "symmetry": "B1g", "relative_intensity": null, "raman_active": true, "kinetic_energy": "F 90%"}, {"frequency_cm-1": 253, "symmetry": "B2g", "relative_intensity": null, "raman_active": true, "kinetic_energy": "F 99%"}, {"frequency_cm-1": 267, "symmetry": "B2u (∥ b)", "relative_intensity": 6, "raman_active": false, "kinetic_energy": "F 91%"}, {"frequency_cm-1": 268, "symmetry": "Au", "relative_intensity": null, "raman_active": false, "kinetic_energy": "F 95%"}, {"frequency_cm-1": 275, "symmetry": "B3u (∥ a)", "relative_intensity": 7, "raman_active": false, "kinetic_energy": "F 89%"}, {"frequency_cm-1": 283, "symmetry": "B1u (∥ c)", "relative_intensity": 4, "raman_active": false, "kinetic_energy": "F 82%, Ta 18%"}, {"frequency_cm-1": 290, "symmetry": "B3u (∥ a)", "relative_intensity": 4, "raman_active": false, "kinetic_energy": "F 98%"}, {"frequency_cm-1": 296, "symmetry": "B2g", "relative_intensity": null, "raman_active": true, "kinetic_energy": "F 88%"}, {"frequency_cm-1": 300, "symmetry": "B1u (∥ c)", "relative_intensity": 1, "raman_active": false, "kinetic_energy": "F 100%"}, {"frequency_cm-1": 303, "symmetry": "B2u (∥ b)", "relative_intensity": 0, "raman_active": false, "kinetic_energy": "F 92%"}, {"frequency_cm-1": 307, "symmetry": "B1g", "relative_intensity": null, "raman_active": true, "kinetic_energy": "F 90%"}, {"frequency_cm-1": 313, "symmetry": "Ag", "relative_intensity": null, "raman_active": true, "kinetic_energy": "F 99%"}, {"frequency_cm-1": 337, "symmetry": "B3g", "relative_intensity": null, "raman_active": true, "kinetic_energy": "F 100%"}, {"frequency_cm-1": 338, "symmetry": "Ag", "relative_intensity": null, "raman_active": true, "kinetic_energy": "F 98%"}, {"frequency_cm-1": 348, "symmetry": "B1g", "relative_intensity": null, "raman_active": true, "kinetic_energy": "F 97%"}, {"frequency_cm-1": 349, "symmetry": "Au", "relative_intensity": null, "raman_active": false, "kinetic_energy": "F 100%"}, {"frequency_cm-1": 394, "symmetry": "B3u (∥ a)", "relative_intensity": 0, "raman_active": false, "kinetic_energy": "F 99%"}, {"frequency_cm-1": 401, "symmetry": "B2u (∥ b)", "relative_intensity": 0, "raman_active": false, "kinetic_energy": "F 98%"}, {"frequency_cm-1": 446, "symmetry": "B2u (∥ b)", "relative_intensity": 8, "raman_active": false, "kinetic_energy": "F 99%", "motion": "stretches Ta–F"}, {"frequency_cm-1": 464, "symmetry": "B3u (∥ a)", "relative_intensity": 0, "raman_active": false, "kinetic_energy": "F 100%", "motion": "stretches Ta–F"}, {"frequency_cm-1": 494, "symmetry": "Ag", "relative_intensity": null, "raman_active": true, "kinetic_energy": "F 99%", "motion": "stretches Ta–F"}, {"frequency_cm-1": 518, "symmetry": "B3u (∥ a)", "relative_intensity": 62, "raman_active": false, "kinetic_energy": "F 97%", "motion": "stretches Ta–F"}, {"frequency_cm-1": 531, "symmetry": "B1g", "relative_intensity": null, "raman_active": true, "kinetic_energy": "F 88%", "motion": "stretches Ta–F"}, {"frequency_cm-1": 544, "symmetry": "B2u (∥ b)", "relative_intensity": 81, "raman_active": false, "kinetic_energy": "F 90%", "motion": "stretches Ta–F"}, {"frequency_cm-1": 557, "symmetry": "B1u (∥ c)", "relative_intensity": 15, "raman_active": false, "kinetic_energy": "F 99%", "motion": "stretches Ta–F"}, {"frequency_cm-1": 561, "symmetry": "B2g", "relative_intensity": null, "raman_active": true, "kinetic_energy": "F 97%", "motion": "stretches Ta–F"}, {"frequency_cm-1": 564, "symmetry": "Ag", "relative_intensity": null, "raman_active": true, "kinetic_energy": "F 84%, Ta 16%", "motion": "stretches Ta–F"}, {"frequency_cm-1": 565, "symmetry": "B3g", "relative_intensity": null, "raman_active": true, "kinetic_energy": "F 98%", "motion": "stretches Ta–F"}, {"frequency_cm-1": 570, "symmetry": "B3u (∥ a)", "relative_intensity": 40, "raman_active": false, "kinetic_energy": "F 84%, Ta 16%", "motion": "stretches Ta–F"}, {"frequency_cm-1": 582, "symmetry": "Au", "relative_intensity": null, "raman_active": false, "kinetic_energy": "F 85%", "motion": "stretches Ta–F"}, {"frequency_cm-1": 584, "symmetry": "B2u (∥ b)", "relative_intensity": 43, "raman_active": false, "kinetic_energy": "F 84%, Ta 16%", "motion": "stretches Ta–F"}, {"frequency_cm-1": 589, "symmetry": "B3g", "relative_intensity": null, "raman_active": true, "kinetic_energy": "F 85%", "motion": "stretches Ta–F"}, {"frequency_cm-1": 590, "symmetry": "B1g", "relative_intensity": null, "raman_active": true, "kinetic_energy": "F 82%, Ta 18%", "motion": "stretches Ta–F"}, {"frequency_cm-1": 593, "symmetry": "B2g", "relative_intensity": null, "raman_active": true, "kinetic_energy": "F 85%", "motion": "stretches Ta–F"}, {"frequency_cm-1": 598, "symmetry": "B1u (∥ c)", "relative_intensity": 100, "raman_active": false, "kinetic_energy": "F 84%, Ta 16%", "motion": "stretches Ta–F"}, {"frequency_cm-1": 607, "symmetry": "Au", "relative_intensity": null, "raman_active": false, "kinetic_energy": "F 98%", "motion": "stretches Ta–F"}, {"frequency_cm-1": 678, "symmetry": "Ag", "relative_intensity": null, "raman_active": true, "kinetic_energy": "F 98%", "motion": "stretches Ta–F"}, {"frequency_cm-1": 682, "symmetry": "B3u (∥ a)", "relative_intensity": 3, "raman_active": false, "kinetic_energy": "F 99%", "motion": "stretches Ta–F"}, {"frequency_cm-1": 691, "symmetry": "B1g", "relative_intensity": null, "raman_active": true, "kinetic_energy": "F 99%", "motion": "stretches Ta–F"}, {"frequency_cm-1": 700, "symmetry": "B2u (∥ b)", "relative_intensity": 0, "raman_active": false, "kinetic_energy": "F 100%", "motion": "stretches Ta–F"}]}}, "structure": {"cell": {"a": 7.865, "b": 10.095, "c": 12.845}, "sites": [["In", "4a", 0, 0, 0.25], ["Ta", "8j", 0.1136, 0.3141, 0], ["F", "4d", 0.5, 0, 0], ["F", "8j", 0.1344, 0.7103, 0], ["F", "16k", 0.0989, 0.1807, 0.1034], ["F", "16k", 0.2366, 0.4034, 0.1051]], "relaxed_in": "r²SCAN", "starting_structure": "a calculated one from the Alexandria database"}, "ground_state": {"method": "r²SCAN", "program": "dft", "energy_above_hull_meV_per_atom": 45, "magnetic_order": "none"}, "notes_on_the_results": {"notes": ["The second strongest line, at 544 cm⁻¹, is 81% as strong as the strongest, so a small error could make them change places. No line or strength counts as a value, since the structure is unstable.", "The Born charges, as means over directions and each element's atoms, are 1.93 for In, 5.41 for Ta and −1.16 for F. A line's dipole needn't follow from the mean Born charges, since their principal values run from 1.43 to 2.55 for In and from −3.11 to −0.33 for F.", "An imaginary frequency means that in r²SCAN the crystal would distort along that vibration. Moving the atoms along the vibration at 37i cm⁻¹ would lower the space group to Iba2."]}, "run_times": {"this_property": ["r²SCAN DFPT Γ-point phonons, permittivity and Born charges with their ground state (28 atoms, 3×3×3 k-mesh, further k-points of its own for the field's response): 3.0 min on 16 vCPUs (Intel Xeon)."]}}